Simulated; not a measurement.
{"formula": "Os", "space_group": "P6_3/mmc", "property": "relaxed structure and ground state", "method": {"name": "PBEsol", "program": "dft", "in_general": "The crystal is relaxed with density functional theory in a plane-wave PAW code, using PBEsol, a GGA functional, with spin. DFT starts from a learned potential's guess (PET-MAD or PET-OMat) where that lies near the starting structure, and from the starting structure too where the guess goes far. A few collinear magnetic orders are tried wherever a moment survives, and the relaxation keeps the starting symmetry unless such an order lowers it. All this is at 0 K, for perfectly ordered crystals, without zero-point energy, spin–orbit coupling, a Hubbard U or long-range dispersion forces."}, "values": {"volume_Å3_per_atom": 13.89, "density_g_per_cm3": 22.74, "formation_energy_eV_per_atom": 0.0, "band_gap_eV": 0.0, "magnetic_order": "none"}, "structure": {"cell": {"a": 2.729, "c": 4.309}, "sites": [["Os", "2c", "1/3", "2/3", 0.25]], "relaxed_in": "PBEsol", "starting_structure": "a measured one from the Crystallography Open Database", "before_relaxation": {"space_group": "P6_3/mmc", "cell": {"a": 2.734, "c": 4.32}, "sites": [["Os", "2c", "1/3", "2/3", 0.25]]}}, "measured": ["Measured at an unlisted temperature: a = 2.734 Å and c = 4.320 Å (Zapiski Vserossijskogo Mineralogicheskogo Obshchestva 127, 41, 1998; COD 9017843). The relaxed volume is 0.6% smaller."], "notes_on_the_results": {"notes": ["Relaxed Os: space group P6_3/mmc, 2 atoms in the primitive cell, 13.89 Å³ per atom, 22.74 g/cm³", "Neighbours: Os has 12 Os (6 at 2.67 and 6 at 2.73 Å) [anticuboctahedron].", "Formation energy: 0.000 eV per atom, from hcp Os (space group P6_3/mmc).", "Magnetism: no moments. No lower state came from starting with parallel spins.", "Band gap (PBEsol): none, so it is a metal. The density of states at the Fermi level, averaged over about 0.1 eV, is 0.60 per eV per atom."]}, "run_times": {"this_calculation": ["PBEsol single point, 3 runs (2 atoms): from 3 s (2,250 k-points, light settings) to 8 s (2,250 k-points, spin-polarised, light settings) on 4 vCPUs (Intel Xeon), summing to 15 s.", "PBEsol relaxation, 2 runs (2 atoms): 16 s (3,888 k-points, 5 steps) and 26 s (9,216 k-points, 4 steps) on 4 vCPUs (Intel Xeon).", "PBEsol single point with band energies (2 atoms, 1,764 k-points, bands at 502 k-points): 9 s on 4 vCPUs (Intel Xeon).", "Together these used 4.4 vCPU-minutes."]}}